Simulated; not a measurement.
{"formula": "La2Pd7In12", "space_group": "P-6", "property": "electric field gradients and quadrupole couplings", "method": {"name": "r²SCAN", "program": "our DFT code", "known_error": "In our tests on 74 crystals, 83 quadrupole couplings of various elements lay typically 10% from the measured ones, and within 25% four times in five, though small ones can be far off."}, "notes": ["The gradients are for atoms at rest. Vzz is the tensor's principal value of largest size. A coupling is the size of eQVzz/h, for the isotope's tabulated quadrupole moment Q (Stone, IAEA, INDC(NDS)-0833, 2021). A site's number counts its element's sites in the structure's order.", "Spin–orbit coupling is left out, which can move the gradients at and beside In. In our tests it moved some heavy elements' by next to nothing, and Bi's in Bi₂Se₃ by over half."], "caution": "Some of these results are doubtful; see the notes after them.", "structure": {"cell": {"a": 10.782, "c": 4.452}, "sites": [["La", "1a", 0, 0, 0], ["La", "1d", "1/3", "2/3", 0.5], ["Pd", "1e", "2/3", "1/3", 0], ["Pd", "3j", 0.0327, 0.4554, 0], ["Pd", "3k", 0.2456, 0.2311, 0.5], ["In", "3j", 0.1412, 0.7447, 0], ["In", "3j", 0.3746, 0.1942, 0], ["In", "3k", 0.0263, 0.2794, 0.5], ["In", "3k", 0.5415, 0.4198, 0.5]], "relaxed_in": "r²SCAN", "starting_structure": "a calculated one from the Alexandria database"}, "values": {"sites": {"La1": {"Vzz_1e21_V_per_m2": -4.74, "asymmetry": 0.0, "isotope": "139La", "quadrupole_coupling_size_MHz": 23.6, "highest_NQR_line_MHz": 5.06}, "La2": {"Vzz_1e21_V_per_m2": -8.11, "asymmetry": 0.0, "isotope": "139La", "quadrupole_coupling_size_MHz": 40.4, "highest_NQR_line_MHz": 8.66}, "Pd1": {"Vzz_1e21_V_per_m2": -1.71, "asymmetry": 0.0, "isotope": "105Pd", "quadrupole_coupling_size_MHz": 27.3, "highest_NQR_line_MHz": 8.19}, "Pd2": {"Vzz_1e21_V_per_m2": 4.08, "asymmetry": 0.11, "isotope": "105Pd", "quadrupole_coupling_size_MHz": 65.2, "highest_NQR_line_MHz": 19.5}, "Pd3": {"Vzz_1e21_V_per_m2": 4.52, "asymmetry": 0.1, "isotope": "105Pd", "quadrupole_coupling_size_MHz": 72.1, "highest_NQR_line_MHz": 21.6}, "In1": {"Vzz_1e21_V_per_m2": -3.34, "asymmetry": 0.17, "Vzz_axis": "at right angles to c", "isotope": "115In", "quadrupole_coupling_size_MHz": 62.3, "highest_NQR_line_MHz": 10.4}, "In2": {"Vzz_1e21_V_per_m2": 8.45, "asymmetry": 0.66, "Vzz_axis": "at right angles to c", "isotope": "115In", "quadrupole_coupling_size_MHz": 158, "highest_NQR_line_MHz": 25.3}, "In3": {"Vzz_1e21_V_per_m2": -6.16, "asymmetry": 0.61, "Vzz_axis": "at right angles to c", "isotope": "115In", "quadrupole_coupling_size_MHz": 115, "highest_NQR_line_MHz": 18.6}, "In4": {"Vzz_1e21_V_per_m2": 7.17, "asymmetry": 0.56, "Vzz_axis": "at right angles to c", "isotope": "115In", "quadrupole_coupling_size_MHz": 134, "highest_NQR_line_MHz": 21.7}}}, "ground_state": {"method": "r²SCAN", "program": "our DFT code", "energy_above_hull_meV_per_atom": 38, "magnetic_order": "none"}, "notes_on_the_results": {"notes": ["By Löwdin's projections, In2's p orbital along the axis of Vzz holds 0.65 electrons, and the two across it 0.74 each on average; In3's p orbital along the axis of Vzz holds 0.81 electrons, and the two across it 0.71 each on average; In4's p orbital along the axis of Vzz holds 0.60 electrons, and the two across it 0.68 each on average. These counts move charge from anions to cations, so they compare only between sites with like neighbours, and to about 0.03 electron. In our tests an imbalance of under 0.2 electron followed the gradient poorly.", "The gradient at Pd1, Pd2 and Pd3 is what is left of large parts that cancel. In our repeats of gradients over 0.3 × 10²¹ V/m² that passed our other checks, our DFT code's and VASP's sizes differed by over a quarter at 3 of 36 sites of Pd and 12 of 55 of Pt.", "At La1, La2, Pd1, Pd2 and Pd3, a coarser mesh of k-points may change the gradient by up to a quarter, or by 0.04 × 10²¹ V/m² where it is small."]}, "run_times": {"this_property": ["Our DFT code, r²SCAN single point with electric field gradients, 2 runs (21 atoms): 36 s (275 k-points) and 58 s (504 k-points) on 16 vCPUs (Intel Xeon).", "Our DFT code, r²SCAN single point (21 atoms, 275 k-points): 91 s on 16 vCPUs (Intel Xeon).", "Together these used 49 vCPU-minutes."]}}